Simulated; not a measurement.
{"formula": "YSc5Ir6", "space_group": "Cmmm", "property": "Bader charges", "method": {"name": "r²SCAN, with Bader's analysis of the density", "program": "our DFT code", "known_error": "In our tests on over 100 crystals, our DFT code's and VASP's mean charges of an element differed by 0.01 e in the median, and by about 0.3 e at most, in perchlorates, where our DFT code's match a calculation with all the electrons."}, "notes": ["A Bader charge is not an oxidation state: in a salt it's usually smaller, and in an alloy it also counts how the atoms share the space.", "Our own script averages the atoms' charges, and gives any maximum of the density on a bond between two like atoms of a non-metal or metalloid to those atoms.", "Electrons between the atoms, as in an electride, count as an atom's unless the density has a maximum there.", "The values leave out spin–orbit coupling."], "structure": {"cell": {"a": 4.548, "b": 13.655, "c": 6.624}, "sites": [["Y", "2a", 0, 0, 0], ["Sc", "2d", 0, 0, 0.5], ["Sc", "4i", 0, 0.3313, 0], ["Sc", "4j", 0, 0.3329, 0.5], ["Ir", "4l", 0, 0.5, 0.2607], ["Ir", "8n", 0, 0.1697, 0.2552]], "relaxed_in": "r²SCAN", "starting_structure": "a calculated one from the Alexandria database"}, "values": {"mean_charges_e": {"Y": 1.66, "Sc": 1.64, "Ir": -1.64}, "mean_basin_volumes_Å3": {"Y": 12.7, "Sc": 9.6, "Ir": 24.2}}, "ground_state": {"method": "r²SCAN", "program": "our DFT code", "energy_above_hull_meV_per_atom": 30, "magnetic_order": "none"}, "run_times": {"this_property": ["Our DFT code, r²SCAN single point with Bader charges (12 atoms, 432 k-points): 56 s on 4 vCPUs (Intel Xeon)."]}}